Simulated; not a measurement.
{"formula": "C9H7Cl2NO", "space_group": "P-1", "property": "refractive index and optical absorption", "method": {"name": "r²SCAN+rVV10 by independent particles, moved to HSE06's gap, without excitons, local fields, phonons or spin–orbit coupling", "program": "dft", "known_error": "In our tests on three crystals of molecules or rare-gas atoms the refractive index was 6 to 9% too high, partly because their relaxed cells are denser than the measured ones."}, "notes": ["Local fields, which are strong in a molecule or a molecular ion, would lower the index most along its bonds, and can halve the birefringence, though they hardly changed a carbonate's.", "The onsets rest on HSE06's gap, which is too narrow in such crystals, and leave out excitons, which lower a real edge and so take back much of that error, or reverse it. In our two tests, that gap lay 0.3 and 0.4 eV above the measured edge of absorption.", "Coordinates of k are in the reciprocal axes of the conventional cell."], "caution": "The crystal's structure or ground state is in some doubt; see the notes after the results.", "structure": {"cell": {"a": 7.33, "b": 7.636, "c": 8.085, "alpha": 72.21, "beta": 80.09, "gamma": 83.79}, "sites": [["C", "2i", 0.0608, 0.235, 0.4958], ["C", "2i", 0.0892, 0.5232, 0.7178], ["C", "2i", 0.0797, 0.5105, 0.1786], ["C", "2i", 0.1051, 0.6643, 0.5557], ["C", "2i", 0.1074, 0.9443, 0.2418], ["C", "2i", 0.235, 0.2685, 0.3878], ["C", "2i", 0.2412, 0.4066, 0.2301], ["C", "2i", 0.2726, 0.7145, 0.4437], ["C", "2i", 0.2747, 0.8541, 0.2884], ["H", "2i", 0.0926, 0.6198, 0.0554], ["H", "2i", 0.0972, 0.0532, 0.1205], ["H", "2i", 0.1723, 0.0271, 0.6953], ["H", "2i", 0.3725, 0.4356, 0.145], ["H", "2i", 0.4012, 0.6431, 0.4822], ["H", "2i", 0.4024, 0.8966, 0.2022], ["H", "2i", 0.4841, 0.1626, 0.3486], ["O", "2i", 0.38, 0.1614, 0.4475], ["N", "2i", 0.0509, 0.0999, 0.652], ["Cl", "2i", 0.2841, 0.3893, 0.7858], ["Cl", "2i", 0.3333, 0.8462, 0.8587]], "relaxed_in": "r²SCAN+rVV10", "starting_structure": "a measured one from the Crystallography Open Database"}, "values": {"refractive_index_at_long_wavelengths": 1.91, "electronic_permittivity": 3.66, "refractive_index_at_589_nm": 2.02, "refractive_index_at_589_nm_by_polarisation": {"at 32° from b": 1.62, "at 21° from a": 2.16, "at 48° from c": 2.23}, "birefringence_at_long_wavelengths": 0.514, "birefringence_at_589_nm": 0.616, "abbe_number": 8.5, "onset_of_direct_absorption_at_1_per_μm_eV": 2.91, "onset_above_band_gap_eV": 0.21, "onset_of_direct_absorption_at_10_per_μm_eV": 3.05, "direct_absorption_at_589_nm_per_μm": 0, "efficiency_of_an_ideal_solar_cell_0.5_μm_thick_by_direct_absorption_percent": 5.4}, "ground_state": {"method": "r²SCAN+rVV10", "program": "dft", "energy_above_hull_meV_per_atom": 233, "magnetic_order": "none"}, "notes_on_the_results": {"notes": ["Every transition is moved up by 0.73 eV, which makes the least direct gap 2.78 eV, as in HSE06. The band gap in HSE06 is 2.70 eV, and without phonons nothing is absorbed between the two.", "The transition across r²SCAN+rVV10's least direct gap, at the zone-boundary point k = (0.5, 0, 0.5), is forbidden or nearly so: its Kane energy 2|p|²/m is under 0.01 eV. The first transition at that point whose mean Kane energy is 1 eV or more lies 1.24 eV higher.", "Some polarisation reaches 1 per μm at 2.83 eV, and each has done so by 3.73 eV. But they don't all reach it at once until 4.00 eV.", "Up to 10 eV, the mean ε₂, smoothed by 0.1 eV, has 6 peaks, of which the lowest in energy and the most prominent are 2.6 at 3.2 eV, 4.5 at 4.5 eV, 3.5 at 5.9 eV and 2.3 at 7.2 eV.", "Sunlight (AM1.5G) offers 4.0 mA/cm² above the band gap of 2.70 eV, of which a film 500 nm thick on a mirror, with no reflection at its front, absorbs 2.4 by direct transitions. With only the radiative loss of a perfect absorber with that gap, a film's efficiency would be 5.4%.", "The remaining notes are on the crystal's structure and ground state.", "In our tests on crystals of molecules, so narrow a gap in r²SCAN+rVV10 was typically 25 to 40% narrower than HSE06's, which may itself be too narrow."]}, "run_times": {"this_property": ["HSE06 single point with band energies (40 atoms, 24 k-points, bands at 4 k-points): 19 s on 32 vCPUs (AMD EPYC).", "r²SCAN+rVV10 single point with independent-particle optics (40 atoms, 48 k-points, 169 bands, k·p interpolation between the k-points): 34 s on 16 vCPUs (Intel Xeon).", "r²SCAN+rVV10 single point with independent-particle optics (40 atoms, 48 k-points, 1 k-point for the optics, 53 empty bands): 25 s on 16 vCPUs (AMD EPYC).", "Together these used 26 vCPU-minutes."]}}